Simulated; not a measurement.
{"formula": "Cu7Si2", "space_group": "P-3m1", "property": "optical response and colour of a metal", "method": {"name": "r²SCAN", "program": "dft", "known_error": "In our tests on 21 metals, its reflectance near 633 nm missed the measured one by 4 percentage points in the median, but by 19 to 28 in copper, TiN and AuAl₂, and in an earlier test by 38 in VN."}, "notes": ["The spectrum is that of independent particles, without local fields or spin–orbit coupling. The free electrons' damping isn't calculated, but taken as 0.1 eV. The transitions between bands are smeared by 0.1 eV, and their lifetimes, which would smooth peaks and dips, are left out.", "A reflectance is a flat surface's at normal incidence, and the colour is that of its mirror reflection in daylight. They and ε are means over polarisations. The film is free-standing and has that mean ε, and the sunlight is AM1.5G. The sphere is far smaller than the wavelength, and a value for a range is a mean over photon energy. The dip is the lowest clear local minimum from 390 to 750 nm, and its place is only rough.", "r²SCAN puts the filled d bands of Cu too high, so any transitions from them begin too low, in a true metal by some tenths of an eV.", "The lowest plasmon is taken as the first energy at which ε₁ rises through zero with an ε₂ under 2, or under 5 if that zero is sharp. The strongest peak of energy loss can lie far higher. Over 8 eV ε₁ often grazes zero, so the plasmon can be many eV wide, and another zero could have counted. Its energy hasn't been tested against measurement."], "structure": {"cell": {"a": 4.033, "c": 7.442}, "sites": [["Cu", "1a", 0, 0, 0], ["Cu", "2c", 0, 0, 0.3296], ["Cu", "2d", "1/3", "2/3", 0.1172], ["Cu", "2d", "1/3", "2/3", 0.4562], ["Si", "2d", "1/3", "2/3", 0.7785]], "relaxed_in": "r²SCAN", "starting_structure": "a calculated one from the Alexandria database"}, "values": {"unscreened_plasma_energy_of_free_electrons_eV": 7.71, "least_unscreened_plasma_energy_over_polarisations_eV": 7.23, "polarisation_of_plasmon_and_onset": "none, as they are those of the mean ε", "lowest_plasmon_eV": 16.21, "interband_onset_eV": null, "reflectance_percent": {"450 nm": 51, "550 nm": 41, "633 nm": 44, "650 nm": 51}, "permittivity_at_633_nm": {"ε1": -2.1, "ε2": 6.5}, "dip_in_reflectance": {"wavelength_nm": 600, "reflectance_percent": 36}, "interband_ε2": {"0.5 eV": 37, "0.75 eV": 18, "1 eV": 11, "1.25 eV": 5.8, "1.5 eV": 4.1, "2 eV": 6.2, "3 eV": 15, "5 eV": 7.0}, "plasmonic_quality_−ε1/ε2_at_633_nm": 0.32, "colour_CIELAB": {"L*": 70, "a*": 2, "b*": -10, "C*": 10}, "sunlight_absorbed_by_an_opaque_piece_percent": 30, "daylight_through_a_10_nm_film_percent": 39, "width_of_hyperbolic_range_eV": 0.0, "absorption_of_a_small_sphere_in_water_um2_per_um3": {"400 to 700 nm": 20, "700 to 1350 nm": 4.1}, "mean_interband_ε2_from_800_to_2500_nm": 13}, "ground_state": {"method": "r²SCAN", "program": "dft", "energy_above_hull_meV_per_atom": 57, "magnetic_order": "none"}, "notes_on_the_results": {"notes": ["The free electrons' plasma energy is 7.71 eV (7.9 across c and 7.2 along c). The mean ε₁ first rises through zero at 2.04 eV, but with an ε₂ of 7.4 that is too damped to count as a plasmon. The lowest zero that is sharp, or has little loss, is the plasmon at 16.21 eV.", "Up to 8 eV, the mean ε₂ of the transitions between bands has a local peak of 16 at 2.8 eV. It is already over 1 at 0.3 eV, the lowest energy that is looked at, so no onset is given. A clear window, in which it stays under 1 just above the plasmon, is looked for only where the plasmon lies under 5 eV.", "Between 0.5 and 5 eV, a small sphere of it in water absorbs with its most prominent peak at 1.91 eV, where its cross-section for each volume is 34 μm² per μm³ and ε is −4.2 + 5.2i for the polarisation that absorbs most. By 5 eV that cross-section has risen further, to 65. The sphere's plasmon needs ε₁ near −3.5 and a small ε₂.", "From 2.74 eV to 2.81 eV, ε₁ is negative for one polarisation and positive for another. But to count as hyperbolic it has to be larger in size than ε₂ in both, and no such range is 0.05 eV wide. Within that stretch it comes nearest at 2.77 eV, where ε is −0.47 + 16i across c and 0.55 + 17i along c."]}, "run_times": {"this_property": ["r²SCAN single point with independent-particle optics (9 atoms, 726 k-points, 35 empty bands): 64 min on 4 vCPUs (AMD EPYC)."]}}